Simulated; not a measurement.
{"formula": "Cr5Se8", "space_group": "C2/m", "property": "band gap", "method": {"name": "HSE06, without phonons or spin–orbit coupling", "program": "dft", "known_error": "In our tests HSE06 left no gap in two magnets that are measured to have one of about 1 eV or more."}, "notes": ["The calculation keeps the crystal's symmetry, so it could miss a gap that needs orbitals or charges to order, or atoms to pair.", "The remaining notes are on the crystal's structure and ground state.", "Without a U, r²SCAN can turn an insulating sulfide or selenide with moments into a metal, as r²SCAN did GaV₄S₈ in our tests, though most such metals had no gap in HSE06 either.", "r²SCAN can give a metal moments that are too large, or that the real one lacks, and can choose the wrong order.", "r²SCAN's large moments on Cr made several metals' volumes over 5% too large in our tests."], "structure": {"cell": {"a": 11.695, "b": 7.244, "c": 8.51, "beta": 132.38}, "sites": [["Cr", "2a", 0, 0, 0], ["Cr", "4h", 0, 0.2702, 0.5], ["Cr", "4i", 0.2693, 0, 0.0095], ["Se", "4i", 0.0225, 0, 0.3226], ["Se", "4i", 0.4549, 0, 0.6672], ["Se", "8j", 0.2127, 0.241, 0.1694]], "relaxed_in": "r²SCAN", "starting_structure": "a calculated one from the Materials Project"}, "values": {"band_gap_eV": 0.0}, "ground_state": {"method": "r²SCAN", "program": "dft", "energy_above_hull_meV_per_atom": 4, "band_gap_eV": 0.0, "magnetic_order": "ferromagnetic"}, "notes_on_the_results": {"notes": ["It isn't counted as a half-metal in HSE06: the minority spin has a gap of 1.82 eV, but the Fermi level lies at or beyond its lower edge."]}, "run_times": {"this_property": ["HSE06 single point with band energies, 2 runs (13 atoms, 60 k-points, bands at 9 k-points, spin-polarised): 10 to 12 min each on 16 vCPUs (AMD EPYC).", "PBEsol+U single point, 6 runs (13 atoms, 12 k-points, spin-polarised): 6 to 13 s each on 4 vCPUs (AMD EPYC), summing to 58 s.", "PBEsol+U search for the lowest filling of the orbitals (13 atoms, 12 k-points, spin-polarised, light settings): 95 s on 4 vCPUs (AMD EPYC).", "Together these used 6.0 vCPU-hours."]}}